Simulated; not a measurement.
{"title": "On fluorinated wurtzite ZnO(10-10), with 11.9 F per nm², one Zn atom takes 2 NMe₂ in exchange for the surface's halide", "sort": "ligand exchange", "process": "A model of a step in thermal atomic layer etching. Materials and reagents are varied systematically, so this pair needn't be a known or workable etch.", "surface": "fluorinated wurtzite ZnO(10-10), with 11.9 F per nm². The reacting atom is one of the top Zn atoms, chosen for its bonds to F. It starts with 4 F and 1 O as neighbours, of which no F is terminal.", "notation": "Each energy is that of its equation's right side less the left, so it's negative where energy is released. What isn't in square brackets is a gas. NMe₂ is dimethylamide.", "series": [{"series": "On fluorides and fluorinated surfaces, a metal atom takes 2 NMe₂ in exchange for the surface's halide", "what_changes": "the surface", "here": "fluorinated wurtzite ZnO(10-10), with 11.9 F per nm²"}, {"series": "On fluorinated wurtzite ZnO(10-10), with 11.9 F per nm², one Zn atom takes 2 of an anionic ligand in exchange for the surface's halide", "what_changes": "the ligand", "here": "NMe₂"}, {"series": "On fluorinated wurtzite ZnO(10-10), with 11.9 F per nm², one Zn atom takes one NMe₂ after another", "what_changes": "their number", "here": 2}, {"series": "On fluorides and fluorinated surfaces, a metal atom takes as many NMe₂ as its valence", "what_changes": "the surface", "here": "fluorinated wurtzite ZnO(10-10), with 11.9 F per nm²"}], "method": {"slab": "The slab was cut from the bulk crystal, with 4 bilayers, of which the lowest 2 are held. Some of the top layer's O were each exchanged for two F, at places that were sought with the learned potential PET-MAD and ranked in r²SCAN+rVV10. That layer is an oxyfluoride, with about a quarter of the F below the surface. Its back has the same ending, which is held too. For this record DFT relaxed all but the 72 held atoms of the slab's 144 (Zn₆₄O₄₈F₃₂), in a periodic cell of 12.23 by 12.23 Å at 116° (1.34 nm²) that is 32.5 Å high.", "dft": "Plane-wave PAW DFT in our DFT code, with a cutoff of 570 eV (around which the plane waves fade out), the Γ point alone, Gaussian smearing of 0.02 eV and a dipole correction. Each gas is one molecule in a box, at the same cutoff. Structures were converged on r²SCAN+rVV10's own forces, to 0.03 eV/Å unless a doubt says otherwise, by our optimiser, in which a learned potential only chooses the next point. Each energy is then a single point with a search for lower electronic states, magnetic ones included. The values in HSE06-D3(BJ), rev-vdW-DF2, RPBE and ωB97M-V are such single points on r²SCAN+rVV10's structures, and not those methods' own minima or saddles. RPBE has no dispersion term, so can put a state that dispersion binds, as it does a large adsorbed molecule, far too high.", "search": "Each changed surface was searched with the potential PET-MAD-S 1.6, learned from r²SCAN without spin, with D3(BJ) added, in 144 to 624 relaxations from random starts, short hot dynamics, ligands placed anew and hops of anions. Only forms in which every ligand is whole and bonded to the reacting atom, and no other metal atom has moved by over 1.6 Å, were counted. Those counts include a deeper search, from new starts and with more moves of anions, for the surface with 2 NMe₂ on its Zn atom and 2 F fewer and the surface without its Zn atom and 2 F. The vacancy was also searched without the limit on moves, which gained 0.1 eV at most. More starts were then made from these states' forms and their relatives' (with other ligands, or more or fewer, on this slab or a like one), and most were first relaxed and ranked with a second learned potential. Such a start led DFT to the given form of [the surface with 2 NMe₂ on its Zn atom and 2 F fewer]. This record's counts and times leave out that ranking, and the starts that weren't kept. Molecules' shapes and spins were searched with the learned potential OrbMol-v2. DFT relaxed the lowest one or few of each, and its own lowest is given. A lower form may exist."}, "known_errors": ["This sort missed our check against the temperatures at which chlorosilanes and TiCl₄ begin to etch fluoride powders, which tests only an order. Over 17 cases, the energy of an atom's whole removal from one flat face in r²SCAN+rVV10 put 28 of 38 like pairs (74%) in the measured order, where the mark was 75% and chance gives 50%. Those cases rest on seven slabs, and no other ligand or sort of surface was tested.", "A search with twice the effort and another seed led DFT to a form of one of the changed surfaces over 0.1 eV lower in 11 of 46 repeated cases (by up to 1.33 eV). Those repeats were made without any deeper search. On halides, slabs with 1.5 to 2.1 times the atoms changed 12 cases' energies by 0.076 eV on average (2.1% of their mean size), and by at most 0.22. VASP, on the same structures and where it found the same total moments, changed 26 cases' energies by 0.035 eV on average (1.3% of their mean size), and by at most 0.18. A finer k-mesh changed 24 cases' energies by 0.007 eV on average (0.2% of their mean size), and by at most 0.08.", "With two or more ligands on the atom, one search alone can miss a far lower form. ", "Molecules and crystals passed our check of the changes between like cases, against measured or tabulated enthalpies, which include the vibrations that these energies lack. r²SCAN+rVV10's mean errors, with their shares of the enthalpies' mean size, were 0.17 eV (5%) for 19 sublimations of halides, 0.10 eV (9%) for 13 gaseous dimers and adducts, 0.31 eV (33%) for 9 gas reactions that each exchange two to four F for Cl (half of it from InF₃ alone) and 0.33 eV (35%) for 4 reactions that form gaseous acetylacetonates. In the first two groups its values mostly lie above the enthalpies. On r²SCAN+rVV10's structures the four shares were 4, 8, 50 and 52% in HSE06-D3(BJ); 11, 10, 39 and 46% in rev-vdW-DF2; 43, 42, 41 and 53% in RPBE; 4, 5, 35 and 24% in ωB97M-V.", "Energies are electronic ones, extrapolated to no smearing, with no zero-point, thermal or entropy terms and no spin–orbit coupling. They hold for this slab and coverage, and the slab's size wasn't varied for this case.", "These are differences between minima. No barrier was calculated, nor any decomposition of the ligands, and each gas is the one written molecule, though some would condense or form larger ones."], "values": [{"quantity": "energy to take up the last ligand from its acid", "definition": "[the surface with 1 NMe₂ on its Zn atom and 1 F fewer] + HNMe₂ → [the surface with 2 NMe₂ on its Zn atom and 2 F fewer] + HF", "eV": {"r²SCAN+rVV10": 0.33, "HSE06-D3(BJ)": 0.04, "rev-vdW-DF2": 0.01, "RPBE": 0.13, "ωB97M-V": 0.26}, "agreement": "The 4 methods with dispersion agree on the sign, and span 0.32 eV, or 97% of r²SCAN+rVV10's value. RPBE, without dispersion, has the same sign as r²SCAN+rVV10."}, {"quantity": "energy for the atom to leave with its ligands", "definition": "[the surface with 2 NMe₂ on its Zn atom and 2 F fewer] → [the surface without its Zn atom and 2 F] + Zn(NMe₂)₂", "eV": {"r²SCAN+rVV10": 3.73, "HSE06-D3(BJ)": 3.68, "rev-vdW-DF2": 3.36, "RPBE": 1.81, "ωB97M-V": 3.79}, "agreement": "The 4 methods with dispersion agree on the sign, and span 0.43 eV, or 12% of r²SCAN+rVV10's value. RPBE, without dispersion, has the same sign as r²SCAN+rVV10."}, {"quantity": "energy for the atom to leave as its plain halide", "definition": "[the starting surface] → [the surface without its Zn atom and 2 F] + ZnF₂", "eV": {"r²SCAN+rVV10": 2.76, "HSE06-D3(BJ)": 2.6, "rev-vdW-DF2": 2.21, "RPBE": 1.41, "ωB97M-V": 2.68}, "agreement": "The 4 methods with dispersion agree on the sign, and span 0.55 eV, or 20% of r²SCAN+rVV10's value. RPBE, without dispersion, has the same sign as r²SCAN+rVV10."}, {"quantity": "energy of the whole removal from this site", "definition": "[the starting surface] + 2 HNMe₂ → [the surface without its Zn atom and 2 F] + Zn(NMe₂)₂ + 2 HF", "eV": {"r²SCAN+rVV10": 4.0, "HSE06-D3(BJ)": 3.78, "rev-vdW-DF2": 3.36, "RPBE": 2.77, "ωB97M-V": 3.94}, "agreement": "The 4 methods with dispersion agree on the sign, and span 0.64 eV, or 16% of r²SCAN+rVV10's value. RPBE, without dispersion, has the same sign as r²SCAN+rVV10."}, {"quantity": "energy to take up the last ligand from another reagent", "definition": "[the surface with 1 NMe₂ on its Zn atom and 1 F fewer] + Ga(NMe₂)₃ → [the surface with 2 NMe₂ on its Zn atom and 2 F fewer] + GaF(NMe₂)₂", "eV": {"r²SCAN+rVV10": -0.41, "HSE06-D3(BJ)": -0.64, "rev-vdW-DF2": -0.68, "RPBE": -0.78, "ωB97M-V": -0.44}, "agreement": "The 4 methods with dispersion agree on the sign, and span 0.27 eV, or 66% of r²SCAN+rVV10's value. RPBE, without dispersion, has the same sign as r²SCAN+rVV10."}, {"quantity": "energy of the whole removal from this site by that reagent", "definition": "[the starting surface] + 2 Ga(NMe₂)₃ → [the surface without its Zn atom and 2 F] + Zn(NMe₂)₂ + 2 GaF(NMe₂)₂", "eV": {"r²SCAN+rVV10": 2.53, "HSE06-D3(BJ)": 2.41, "rev-vdW-DF2": 1.97, "RPBE": 0.94, "ωB97M-V": 2.54}, "agreement": "The 4 methods with dispersion agree on the sign, and span 0.57 eV, or 23% of r²SCAN+rVV10's value. RPBE, without dispersion, has the same sign as r²SCAN+rVV10."}], "notes": ["With 1 NMe₂, 1 of the surface's own O has changed site. That state's energy includes this, on which the methods can differ much.", "With 2 NMe₂, 1 of the surface's own O has changed site. That state's energy includes this, on which the methods can differ much.", "Around the vacancy, 1 of the surface's own O has changed site. That state's energy includes this, on which the methods can differ much."], "states": {"about": "All of these are r²SCAN+rVV10's, unless a key names another method. An atom's number is its place in the cell, and a bonded neighbour is any atom within about 1.3 times the sum of the covalent radii. A slab's gap and edges are those of the whole thin slab at its k-points, surface states and underside included, so they aren't the material's own. Where a molecule has no bound empty level, its LUMO is a state of its box. The dipole is the whole cell's, and is positive where its positive end is on top. Numbers differ from state to state. Positions are those of the reacting atom, its ligands and their bonded neighbours, or of the atoms around a vacancy, with the vacuum along +z.", "each": [{"state": "the starting surface", "formula": "Zn₆₄O₄₈F₃₂", "bonded_neighbours_Å": {"Zn131": "F139 1.92, F144 1.94, F122 2.08, F107 2.23, O117 2.01"}, "bonds_that_tie_it_to_the_surface_Å": {"Zn131": [1.92, 1.94, 2.01, 2.08, 2.23]}, "bader_charges_e": {"Zn131": 1.46}, "gap_eV": {"r²SCAN+rVV10": 1.79, "HSE06-D3(BJ)": 3.08}, "band_edges_from_the_vacuum_eV": {"r²SCAN+rVV10": {"highest_filled": -7.93, "lowest_empty": -6.14}, "HSE06-D3(BJ)": {"highest_filled": -8.88, "lowest_empty": -5.8}}, "dipole_e_Å": -0.04, "positions_Å": "F107 -1.09 4.79 15.83; O117 0.61 7.13 16.27; F122 1.87 4.48 16.88; Zn131 0.19 5.58 17.47; F139 -0.90 4.21 18.26; F144 0.99 6.71 18.82"}, {"state": "the surface with 1 NMe₂ on its Zn atom and 1 F fewer", "formula": "Zn₆₄C₂H₆NO₄₈F₃₁", "other_starts_relaxed_by_dft_lie_higher_by_eV": [0.08, 0.08, 0.15], "bonded_neighbours_Å": {"Zn131": "O117 1.89, N144 1.94, F107 2.05, F122 2.08"}, "bonds_that_tie_it_to_the_surface_Å": {"Zn131": [1.89, 2.05, 2.08]}, "ligands'_bonds_to_metal_atoms_Å": ["NMe₂: N144–Zn131 1.94, N144–Zn136 2.01"], "rise_from_its_starting_place_Å": -0.16, "bader_charges_e": {"Zn131": 1.28, "N144": -1.16, "sum over the ligands": -0.41}, "gap_eV": {"r²SCAN+rVV10": 1.8, "HSE06-D3(BJ)": 3.07}, "dipole_e_Å": 0.72}, {"state": "the surface with 2 NMe₂ on its Zn atom and 2 F fewer", "formula": "Zn₆₄C₄H₁₂N₂O₄₈F₃₀", "other_starts_relaxed_by_dft_lie_higher_by_eV": [0.14, 0.26, 0.32], "bonded_neighbours_Å": {"Zn130": "N152 1.98, N143 2.00, O117 2.03"}, "bonds_that_tie_it_to_the_surface_Å": {"Zn130": [2.03]}, "ligands'_bonds_to_metal_atoms_Å": ["NMe₂: N143–Zn130 2.00, N143–Zn132 1.98", "NMe₂: N152–Zn130 1.98, N152–Zn135 2.02"], "rise_from_its_starting_place_Å": 0.74, "bader_charges_e": {"Zn130": 1.21, "N143": -1.15, "N152": -1.14, "sum over the ligands": -0.88}, "gap_eV": {"r²SCAN+rVV10": 1.32, "HSE06-D3(BJ)": 2.36}, "band_edges_from_the_vacuum_eV": {"r²SCAN+rVV10": {"highest_filled": -6.32, "lowest_empty": -5.0}, "HSE06-D3(BJ)": {"highest_filled": -7.03, "lowest_empty": -4.67}}, "dipole_e_Å": 0.79, "positions_Å": "O117 -2.18 7.01 17.20; Zn130 -0.79 5.92 18.21; Zn132 1.92 7.97 17.74; Zn135 -1.49 2.57 17.57; N143 0.63 7.12 18.96; C144 1.54 6.38 19.87; C145 -0.08 8.15 19.76; H146 1.00 5.96 20.72; H147 2.30 7.06 20.28; H148 2.05 5.58 19.34; H149 0.63 8.84 20.23; H150 -0.67 7.68 20.56; H151 -0.75 8.73 19.13; N152 -1.29 4.11 18.85; C153 -0.25 3.54 19.74; C154 -2.53 4.27 19.67; H155 -0.54 2.54 20.08; H156 -0.11 4.16 20.64; H157 0.71 3.47 19.22; H158 -2.84 3.30 20.07; H159 -3.33 4.67 19.06; H160 -2.35 4.95 20.52"}, {"state": "HNMe₂", "formula": "C₂H₇N", "bonded_neighbours_Å": {"H1": "N2 1.01"}, "bader_charges_e": {"H1": 0.34, "N2": -1.03}}, {"state": "HF", "formula": "HF", "bonded_neighbours_Å": {"H1": "F2 0.92"}, "bader_charges_e": {"H1": 0.72, "F2": -0.72}}, {"state": "the surface without its Zn atom and 2 F", "formula": "Zn₆₃O₄₈F₃₀", "other_starts_relaxed_by_dft_lie_higher_by_eV": [0.12, 0.54, 0.57], "bonded_neighbours_Å": {"F141": "Zn113 2.04, Zn101 2.05, Zn132 2.16", "F122": "Zn110 1.92, Zn115 1.98", "Zn113": "O126 1.84, O97 1.94, F124 1.99, F141 2.04", "Zn112": "O127 1.84, O95 1.94, F124 1.99, F106 2.04", "Zn101": "O99 1.93, O79 1.94, O76 1.96, F141 2.05", "Zn135": "O128 1.86, O120 1.96, F139 1.93, F106 2.23", "Zn91": "O78 1.94, O96 1.94, O76 1.95, F106 2.04", "O117": "Zn90 1.93, Zn109 1.94, Zn132 1.97, Zn130 2.05"}, "gap_eV": {"r²SCAN+rVV10": 1.8, "HSE06-D3(BJ)": 3.09}, "dipole_e_Å": 0.03, "positions_Å": "Zn91 -0.54 4.08 14.19; Zn101 1.22 6.85 14.25; Zn112 -2.98 5.39 16.13; Zn113 -1.09 8.41 16.19; O117 2.30 10.07 16.04; F122 2.46 4.15 17.10; Zn135 -1.55 2.36 17.23; F141 0.70 7.43 16.14"}, {"state": "Zn(NMe₂)₂", "formula": "ZnC₄H₁₂N₂", "bonded_neighbours_Å": {"Zn1": "N11 1.78, N2 1.78"}, "bader_charges_e": {"Zn1": 1.04, "N2": -1.22, "N11": -1.22}, "homo_lumo_gap_eV": {"r²SCAN+rVV10": 3.98, "HSE06-D3(BJ)": 4.63}, "positions_Å": "Zn1 9.60 9.06 8.28; N2 11.05 10.01 8.73; C3 11.59 10.04 10.06; C4 11.72 10.92 7.83; H5 11.08 9.34 10.72; H6 11.51 11.04 10.51; H7 12.66 9.77 10.07; H8 11.29 10.87 6.83; H9 12.79 10.68 7.75; H10 11.64 11.96 8.18; N11 8.18 8.10 7.83; C12 6.82 8.57 7.93; C13 8.25 6.76 7.28; H14 6.21 7.92 8.58; H15 6.32 8.61 6.95; H16 6.79 9.58 8.35; H17 7.82 6.71 6.27; H18 7.70 6.04 7.90; H19 9.29 6.42 7.22"}, {"state": "ZnF₂", "formula": "ZnF₂", "bonded_neighbours_Å": {"Zn1": "F3 1.71, F2 1.71"}, "bader_charges_e": {"Zn1": 1.36, "F3": -0.68}}, {"state": "Ga(NMe₂)₃", "formula": "GaC₆H₁₈N₃", "bonded_neighbours_Å": {"Ga1": "N11 1.81, N20 1.81, N2 1.81"}, "bader_charges_e": {"Ga1": 1.65, "N20": -1.27}}, {"state": "GaF(NMe₂)₂", "formula": "GaC₄H₁₂N₂F", "bonded_neighbours_Å": {"Ga1": "F2 1.76, N3 1.79, N12 1.79"}, "bader_charges_e": {"Ga1": 1.75, "F2": -0.75, "N12": -1.28}}]}, "run_times": ["r²SCAN+rVV10 relaxation in our DFT code, with the learned potential PET-MAD choosing the steps, 16 runs (141 to 160 atoms): 41 to 156 s each on 16 vCPUs (AMD EPYC, AMD EPYC 9755, Intel Xeon 6975P-C).", "r²SCAN+rVV10 single point in our DFT code, with a search for lower electronic states, 16 runs (141 to 160 atoms): 67 to 311 s each on 16 vCPUs (AMD EPYC, AMD EPYC 9755, Intel Xeon, Intel Xeon 6975P-C).", "search for low forms with the learned potential PET-MAD and D3(BJ), 8 runs (141 to 160 atoms): 1,129 to 4,819 s each on 16 vCPUs (AMD EPYC, Intel Xeon).", "search for low forms with the learned potential PET-MAD and D3(BJ) (144 atoms): 1,918 s on 32 vCPUs (AMD EPYC).", "rev-vdW-DF2 single point in our DFT code, with a search for lower electronic states, 5 runs (141 to 160 atoms): 48 to 162 s each on 16 vCPUs (AMD EPYC, AMD EPYC 9755, Intel Xeon 6975P-C).", "RPBE single point in our DFT code, with a search for lower electronic states, 5 runs (141 to 160 atoms): 33 to 112 s each on 16 vCPUs (AMD EPYC, AMD EPYC 9755, AMD EPYC 9R45).", "HSE06-D3(BJ) single point in our DFT code, with a search for lower electronic states, 2 runs (144 to 152 atoms): 15 to 22 s each on one H200.", "ωB97M-V single point in our DFT code, with a search for lower electronic states, 2 runs (144 to 152 atoms): 29 to 39 s each on one H200.", "HSE06-D3(BJ) single point in our DFT code, with a search for lower electronic states (160 atoms): 19 s on one H100.", "ωB97M-V single point in our DFT code, with a search for lower electronic states (160 atoms): 39 s on one H100.", "search for a molecule's low forms with the learned potential OrbMol-v2, 6 runs (2 to 28 atoms): 10 to 105 s each on 8 vCPUs (AMD EPYC, Intel Xeon).", "r²SCAN+rVV10 relaxation of a molecule in our DFT code, with the learned potential OrbMol-v2 choosing the steps, 6 runs (2 to 28 atoms): 12 to 39 s each on 16 vCPUs (AMD EPYC).", "r²SCAN+rVV10 single point of a molecule in our DFT code, with a search for lower electronic states, 3 runs (2 to 10 atoms): 30 to 39 s each on 8 vCPUs (AMD EPYC).", "rev-vdW-DF2 single point of a molecule in our DFT code, with a search for lower electronic states, 4 runs (2 to 19 atoms): 16 to 40 s each on 8 vCPUs (AMD EPYC).", "RPBE single point of a molecule in our DFT code, with a search for lower electronic states, 4 runs (2 to 19 atoms): 9 to 128 s each on 8 vCPUs (AMD EPYC, Intel Xeon).", "HSE06-D3(BJ) single point of a molecule in our DFT code, with a search for lower electronic states, 3 runs (2 to 10 atoms): 19 to 29 s each on 8 vCPUs (AMD EPYC).", "ωB97M-V single point of a molecule in our DFT code, with a search for lower electronic states, 3 runs (2 to 10 atoms): 60 to 83 s each on 8 vCPUs (AMD EPYC).", "HSE06-D3(BJ) single point in our DFT code, with a search for lower electronic states, 2 runs (141 atoms): 345 to 509 s each on 16 vCPUs (AMD EPYC, Intel Xeon).", "ωB97M-V single point in our DFT code, with a search for lower electronic states, 2 runs (141 atoms): 937 to 1,202 s each on 16 vCPUs (AMD EPYC).", "a run of our DFT code that needed more memory (19 atoms): 28 s on 8 vCPUs (AMD EPYC).", "r²SCAN+rVV10 single point of a molecule in our DFT code, with a search for lower electronic states, 3 runs (19 to 28 atoms): 36 to 158 s each on 16 vCPUs (AMD EPYC, Intel Xeon).", "HSE06-D3(BJ) single point of a molecule in our DFT code, with a search for lower electronic states (19 atoms): 116 s on 16 vCPUs (Intel Xeon).", "ωB97M-V single point of a molecule in our DFT code, with a search for lower electronic states (19 atoms): 370 s on 16 vCPUs (Intel Xeon).", "rev-vdW-DF2 single point of a molecule in our DFT code, with a search for lower electronic states, 2 runs (20 to 28 atoms): 24 s each on 16 vCPUs (AMD EPYC).", "RPBE single point of a molecule in our DFT code, with a search for lower electronic states, 2 runs (20 to 28 atoms): 15 to 16 s each on 16 vCPUs (AMD EPYC).", "HSE06-D3(BJ) single point of a molecule in our DFT code, with a search for lower electronic states, 2 runs (20 to 28 atoms): 13 to 15 s each on one H200.", "ωB97M-V single point of a molecule in our DFT code, with a search for lower electronic states, 2 runs (20 to 28 atoms): 17 to 29 s each on one H200."]}